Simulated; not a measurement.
{"formula": "UAs2", "space_group": "Pnma", "property": "band gap", "method": {"name": "HSE06, without phonons or spin–orbit coupling", "program": "dft", "known_error": "In our tests HSE06 closed several narrow gaps, of up to 0.3 eV, and an optical one of 0.75 eV. A zero can also be false where the real crystal has a lower symmetry."}, "notes": ["The run keeps the crystal's symmetry, so it could miss a gap that needs orbitals or charges to order.", "The remaining notes are on the crystal's structure and ground state.", "A real form can lie above another if it is made at high pressure or temperature. DFT can also misrank two forms, as r²SCAN puts rutile above anatase, and hcp Co above bcc.", "A partly filled 5f shell has several states in r²SCAN, and a calculation can end in one that is up to 0.1 eV per atom above the lowest, with another gap and another ranking of the magnetic orders. In our tests, r²SCAN's volumes for metals with moments on uranium ran from 4% too small to 7% too large.", "DFT can miss strong correlation in the 5f bands of uranium, so the real states at the Fermi level may be quite different.", "r²SCAN can give a metal moments that are too large, or that the real one lacks, and can choose the wrong order."], "caution": "The crystal's structure or ground state is in some doubt; see the notes after the results.", "structure": {"cell": {"a": 7.136, "b": 3.899, "c": 9.559}, "sites": [["U", "4c", 0.1956, 0.25, 0.1443], ["As", "4c", 0.1085, 0.25, 0.8314], ["As", "4c", 0.1028, 0.25, 0.4522]], "relaxed_in": "r²SCAN", "starting_structure": "a calculated one from the Materials Project"}, "values": {"band_gap_eV": 0.0}, "measured": ["Measured on UAs2 (P4/nmm): band gap 0 eV (a metal, no gap)."], "ground_state": {"method": "r²SCAN", "program": "dft", "energy_above_hull_meV_per_atom": 40, "band_gap_eV": 0.0, "band_gap_with_spin_orbit_eV": 0.0, "magnetic_order": "ferromagnetic"}, "notes_on_the_results": {"notes": ["Neither spin has a gap at the Fermi level in HSE06.", "The remaining notes are on the crystal's structure and ground state.", "The crystal lies 40 meV per atom above another structure of this formula, a measured one (COD 1541347) in space group P4/nmm.", "The ground state's moments on uranium are the spins alone, without the orbital moments that spin–orbit coupling brings. The real moments on uranium, and their order, may be quite different, and in many such metals they vanish."]}, "run_times": {"this_property": ["HSE06 single point with band energies (12 atoms, 72 k-points, bands at 14 k-points, spin-polarised): 47 min on 16 vCPUs (AMD EPYC).", "HSE06 single point with band energies (12 atoms, 72 k-points, bands at 14 k-points, spin-polarised): 30 min on 32 vCPUs (AMD EPYC).", "PBEsol+U single point, 3 runs (12 atoms, 8 k-points, spin-polarised): 17 to 34 s each on 4 vCPUs (AMD EPYC), summing to 70 s.", "PBEsol+U search for the lowest filling of the orbitals (12 atoms, 8 k-points, spin-polarised, light settings): 47 s on 4 vCPUs (AMD EPYC).", "HSE06 single point with band energies, with its SCF unconverged, 4 runs (12 atoms, 72 k-points, bands at 14 k-points, spin-polarised): 1.9 to 3.9 min each on 32 vCPUs (AMD EPYC), summing to 12 min.", "Together these used 35 vCPU-hours."]}}